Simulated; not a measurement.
{"formula": "SrLa2Se3", "space_group": "P-3m1", "property": "orbital make-up of the electronic states", "method": {"name": "r²SCAN+rVV10, with Löwdin's projections of the states", "program": "our DFT code", "known_error": "In our tests on 61 crystals, our DFT code and VASP agreed within 0.05 eV on a centre and 1 point on a share nine times in ten, but another choice of orbitals often changes a share by 10 to 60% of itself, and typically moves a centre by 0.1 eV, or by 0.3 for an early metal's d and 0.7 for a metal's p."}, "notes": ["Our DFT code projects the states on free atoms' orbitals, made orthogonal by Löwdin's method, and our own script averages over energy, so counts and shares are approximate.", "A shell's centre is the mean energy of the middle 80% of its filled states, over all its element's atoms, and its marks are the means around their 10% and 90% points. Its count includes its share of the bonds, so a formally empty shell has one too.", "Energies are from the Fermi level, and states are counted down to −12 eV, or −17 for La 5d and Se 4p. A shell may have gaps between its marks, so its centre is a mean and needn't be a level. Weight in a distant band can pull a mark far out, and the centre too.", "Densities of states are of both spins, and are converged to about 5%, except beside narrow peaks and in dips. Those at the Fermi level are averaged over about 0.1 eV, so beside a steep edge they take in its tail.", "The rest of the states lies in shells that aren't named, such as most elements' outer s, or in no orbital, as between the atoms. Most metals' empty p shells aren't projected on, so their neighbours' counts and shares take in part of that weight.", "The empty d shell of Sr is projected on for the shares, and not for the counts.", "The d shells of Sr and La are wide enough to take in part of the neighbours' states, so their weight in the filled states and at the Fermi level can be too high.", "The f shell of La is empty in the free atom, so its count is mixed in from other states, and its weight in the filled states and at the Fermi level depends much on the projection.", "These states are calculated without spin–orbit coupling, which would split Se 4p."], "structure": {"cell": {"a": 4.328, "c": 10.649}, "sites": [["Sr", "1a", 0, 0, 0], ["La", "2d", "1/3", "2/3", 0.3436], ["Se", "1b", 0, 0, 0.5], ["Se", "2d", "1/3", "2/3", 0.8296]], "relaxed_in": "r²SCAN+rVV10", "starting_structure": "a calculated one from the Open Quantum Materials Database"}, "values": {"filled_shells": {"La 5d": {"electrons_per_atom": 2.1, "centre_eV": null, "lower_mark_eV": null, "upper_mark_eV": -0.4}, "La 4f": {"electrons_per_atom": 0.2, "centre_eV": -2.54, "lower_mark_eV": -4.8, "upper_mark_eV": -0.2}, "Se 4p": {"electrons_per_atom": 4.8, "centre_eV": -4.32, "lower_mark_eV": -5.2, "upper_mark_eV": -3.6}}, "states_at_the_fermi_level_per_eV_per_atom": 0.39, "mean_states_per_eV_per_atom_in_ranges_from_the_fermi_level": {"−1.5 to 0 eV": 0.22, "−0.3 to 0 eV": 0.24, "0 to 0.3 eV": 0.58, "0 to 1.5 eV": 1.44}, "shares_at_the_fermi_level_percent": {"La 5d": 64, "La 4f": 16, "Sr 4d": 11, "Se 4p": 5, "the rest": 5}, "states_at_the_fermi_level_per_eV_per_atom_of_its_element": {"Sr 4d": 0.25, "La 5d": 0.74, "La 4f": 0.18, "Se 4p": 0.04}}, "ground_state": {"method": "r²SCAN+rVV10", "program": "our DFT code", "energy_above_hull_meV_per_atom": 18, "magnetic_order": "none"}, "notes_on_the_results": {"notes": ["Part of La 5d lies far down, among the s bands, which pull its lower mark down to −9.4 eV, and can pull its centre too, which comes out at −3.33 eV, so neither is given as a value.", "Within 1.5 eV of the Fermi level the density of states, per eV and atom and averaged over about 0.1 eV, is highest (7.55) at the upper end of that range. Unaveraged, it is under 0.002, as in a gap or a very light band, from about −3.15 to −1.50 eV."]}, "run_times": {"this_property": ["Our DFT code, r²SCAN+rVV10 single point with density of states, 2 runs (6 atoms, 400 k-points, 2,268-point k-mesh for the density of states): 15 to 18 s each on 16 vCPUs (AMD EPYC).", "Of these, the runs added for the analysis of the shells (methods run: r²SCAN+rVV10) used 4.0 vCPU-minutes.", "Of these, the runs added for the analysis of the Fermi level (methods run: r²SCAN+rVV10) used 4.8 vCPU-minutes.", "A calculation may also rest on runs that weren't added for it."]}}